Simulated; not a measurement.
{"material": "amorphous Y₇₂Al₁₅Hf₁₃ oxide", "family": "amorphous high-κ oxides", "design": {"base": "Y", "second": "Al", "second_percent": 15, "third": "Hf", "third_percent": 13, "fourth": null, "fourth_percent": 0, "nitrogen": 0}, "nominal_atomic_percent": {"Al": 5.85, "Hf": 5.07, "O": 61.01, "Y": 28.07}, "method": "One cell of this glass, which learned potentials quenched from the melt and DFT then relaxed. One cell's values scatter about the glass's. Springs kept the hot anions from pairing. So fast a quench leaves more disorder than a real glass has, and the composition may really crystallise or unmix. VASP then calculated the cells in r²SCAN+rVV10 at one k-point, without spin. A cell counts as relaxed if no force is over 0.15 eV/Å. A learned potential proposes how the ions follow a strain or a field, and directions in which it slides are pinned. That can leave one cell's modulus a fifth too high. The moduli are Voigt's averages, an upper bound. Neighbours are counted within 1.32 times the cation's usual distance to its three nearest anions, and their means are over the cations. The mean bond length averages each kind of bond's median. The formation energy is from the elements' crystals and molecules, whose runs had their own cutoff and k-meshes, with no correction. The electrons' responses are plain r²SCAN's. The spectrum is of independent electrons on a finer mesh, with the empty bands raised by HSE06's shift. Tauc's line is fitted where α is 30,000 to 200,000 per cm, and no gap is given where it ends well below the cells' lowest transitions. The index is at 633 nm, from ε∞ in a finite field, with that spectrum's dispersion.", "check_against_measurements": {"summary": "Against measurements on dense films and bulk glasses of oxides and oxynitrides, this method's mean error, and its root-mean-square error in a change, were: density 1% low and 5% (45 cases); Young's modulus 18% low and 21% (29 cases); index 1% high and 3% (34 cases); dielectric constant κ 3% low and 37% (76 cases); Tauc gap 13% low and 23% (31 cases, and 1 with no value). Over amorphous materials of all sorts, they were 1% high and 2% for 50 bond lengths, and 1% high and 13% for 53 coordination numbers. No formation energy or thermal conductivity was compared.", "properties": {"density": {"bar": "met", "least_change_taken_as_resolved": "12%"}, "Young's modulus": {"bar": "missed, with an error in a change of 21% (23% among films), against a bar of 11% and 64% for predicting no change", "least_change_taken_as_resolved": "26%"}, "refractive index": {"bar": "missed, with an error in a change of 4.1% among films, against a bar of 3.5% and 19% for predicting no change", "least_change_taken_as_resolved": "7%"}, "dielectric constant κ": {"bar": "missed, with an error in a change of 37% (45% among films), against a bar of 15% and 90% for predicting no change", "least_change_taken_as_resolved": "57%"}, "Tauc gap": {"bar": "missed, with an error in a change of 23%, against a bar of 9% and 39% for predicting no change", "least_change_taken_as_resolved": "26%"}, "mean bond length": {"bar": "missed, with an error in a change of 2.7% among films, against a bar of 2% and 22% for predicting no change", "least_change_taken_as_resolved": "4%"}, "mean coordination number": {"bar": "missed, with an error in a change of 13% (15% among films), against a bar of 10% and 69% for predicting no change", "least_change_taken_as_resolved": "17%"}}}, "atoms_in_the_cell": {"Al": 6, "Hf": 5, "O": 61, "Y": 28}, "density_g_per_cm3": 5.567, "youngs_modulus_gpa": 141.233, "mean_coordination": 6.077, "mean_bond_length_angstrom": 2.223, "formation_energy_ev_per_atom": -3.768, "static_dielectric_constant": 15.737, "refractive_index": 1.963, "tauc_gap_ev": 5.604, "bulk_modulus_gpa": 109.815, "shear_modulus_gpa": 54.926, "electronic_dielectric_constant": 3.753, "hse06_gap_between_levels_at_gamma_ev": 5.478, "failures": [], "structure_from_the_learned_potential": {"cubic_cell_side_angstrom": 11.048, "positions_angstrom": {"Al": [[7.47, 1.403, 4.388], [5.716, 8.967, 0.553], [3.975, 8.238, 4.781], [5.866, 1.53, 8.822], [1.873, 7.036, 10.481], [9.14, 2.4, 2.587]], "Hf": [[6.717, 7.355, 7.06], [4.187, 8.237, 8.435], [0.881, 4.916, 2.03], [8.925, 5.648, 1.678], [8.645, 3.371, 10.453]], "O": [[4.718, 6.94, 3.747], [2.976, 1.211, 4.927], [5.159, 8.055, 10.193], [10.718, 6.444, 5.363], [8.137, 4.923, 9.221], [10.243, 2.282, 9.695], [8.407, 0.407, 5.482], [1.865, 5.452, 0.2], [7.805, 5.833, 3.357], [9.03, 3.265, 6.514], [1.07, 0.557, 7.788], [5.846, 1.269, 4.983], [2.473, 7.205, 5.337], [8.303, 7.714, 8.34], [1.278, 3.025, 1.174], [0.026, 9.347, 5.153], [7.802, 5.868, 6.205], [7.261, 0.603, 8.086], [0.134, 7.754, 7.866], [7.093, 2.289, 9.957], [0.39, 9.649, 2.236], [4.805, 10.088, 1.551], [4.036, 4.376, 2.405], [2.167, 6.326, 2.755], [1.442, 4.106, 3.855], [5.431, 3.133, 8.005], [2.778, 6.728, 8.896], [0.216, 5.033, 8.454], [8.001, 3.003, 3.88], [1.602, 10.966, 10.663], [9.867, 10.255, 10.554], [2.975, 4.459, 6.699], [7.466, 4.467, 0.899], [6.075, 7.452, 1.431], [4.759, 5.004, 10.86], [5.27, 4.088, 4.985], [0.296, 7.809, 10.47], [4.853, 1.125, 10.316], [9.975, 4.069, 2.718], [8.791, 2.039, 0.912], [5.732, 6.04, 8.307], [2.823, 1.021, 2.129], [7.119, 9.92, 0.099], [10.539, 1.297, 2.607], [0.153, 1.005, 5.174], [2.776, 9.43, 3.959], [2.831, 8.04, 0.48], [10.166, 4.743, 0.141], [4.621, 0.744, 7.548], [8.736, 8.846, 2.902], [5.339, 9.517, 4.503], [7.557, 8.588, 5.683], [9.736, 10.145, 7.731], [5.475, 2.065, 2.134], [4.701, 7.809, 6.478], [8.598, 7.008, 0.187], [2.824, 2.916, 9.656], [10.66, 6.636, 2.209], [6.096, 9.143, 8.063], [2.775, 9.574, 8.294], [7.935, 0.685, 2.861]], "Y": [[9.881, 8.637, 1.042], [3.978, 4.671, 8.798], [9.883, 6.447, 9.357], [0.459, 9.67, 9.005], [6.346, 10.544, 6.335], [9.923, 1.241, 7.022], [6.836, 7.969, 3.54], [0.847, 3.757, 10.012], [2.981, 0.715, 9.07], [1.381, 2.005, 3.517], [3.694, 2.755, 0.849], [6.557, 6.176, 10.451], [3.986, 6.421, 1.491], [4.489, 0.26, 3.438], [9.691, 8.258, 6.4], [6.73, 0.933, 0.781], [3.344, 5.243, 4.485], [9.793, 10.603, 3.795], [7.272, 4.151, 7.403], [6.137, 4.064, 3.012], [1.702, 10.685, 5.861], [2.455, 9.96, 1.416], [0.915, 7.821, 3.796], [8.018, 9.873, 9.142], [10.826, 0.952, 0.406], [1.336, 6.141, 6.963], [9.3, 4.808, 4.904], [4.288, 2.528, 6.142]]}}, "structure_relaxed_by_dft": {"cubic_cell_side_angstrom": 11.047, "positions_angstrom": {"Al": [[7.471, 1.413, 4.398], [5.724, 8.962, 0.555], [3.973, 8.246, 4.774], [5.859, 1.525, 8.828], [1.876, 7.038, 10.478], [9.136, 2.397, 2.588]], "Hf": [[6.72, 7.355, 7.056], [4.191, 8.223, 8.426], [0.883, 4.922, 2.026], [8.926, 5.641, 1.67], [8.634, 3.366, 10.451]], "O": [[4.716, 6.948, 3.736], [2.978, 1.218, 4.93], [5.159, 8.069, 10.187], [10.721, 6.451, 5.356], [8.134, 4.913, 9.204], [10.241, 2.278, 9.7], [8.406, 0.407, 5.483], [1.865, 5.45, 0.195], [7.802, 5.835, 3.352], [9.032, 3.263, 6.511], [1.068, 0.553, 7.788], [5.847, 1.286, 4.993], [2.473, 7.214, 5.33], [8.297, 7.705, 8.343], [1.272, 3.026, 1.179], [0.029, 9.347, 5.162], [7.816, 5.867, 6.203], [7.249, 0.603, 8.087], [0.126, 7.748, 7.866], [7.084, 2.277, 9.964], [0.383, 9.655, 2.235], [4.821, 10.085, 1.557], [4.031, 4.37, 2.413], [2.17, 6.332, 2.751], [1.436, 4.118, 3.863], [5.425, 3.131, 8.02], [2.774, 6.729, 8.895], [0.245, 5.033, 8.457], [8.006, 3.01, 3.88], [1.604, 10.954, 10.667], [9.871, 10.259, 10.546], [2.987, 4.468, 6.703], [7.464, 4.466, 0.891], [6.081, 7.437, 1.421], [4.76, 5.009, 10.858], [5.283, 4.097, 4.997], [0.296, 7.803, 10.468], [4.85, 1.102, 10.318], [9.971, 4.065, 2.703], [8.79, 2.042, 0.914], [5.714, 6.047, 8.294], [2.817, 1.02, 2.127], [7.141, 9.901, 0.112], [10.535, 1.301, 2.612], [0.158, 0.999, 5.171], [2.773, 9.435, 3.953], [2.837, 8.042, 0.478], [10.16, 4.744, 0.128], [4.614, 0.744, 7.552], [8.74, 8.841, 2.911], [5.327, 9.53, 4.506], [7.551, 8.588, 5.677], [9.723, 10.136, 7.727], [5.477, 2.071, 2.132], [4.697, 7.816, 6.465], [8.601, 7.006, 0.182], [2.827, 2.909, 9.665], [10.658, 6.632, 2.204], [6.098, 9.131, 8.059], [2.775, 9.56, 8.289], [7.928, 0.693, 2.866]], "Y": [[9.869, 8.641, 1.035], [3.969, 4.671, 8.806], [9.886, 6.434, 9.355], [0.45, 9.667, 9.008], [6.337, 10.546, 6.333], [9.928, 1.237, 7.025], [6.834, 7.964, 3.537], [0.844, 3.747, 10.017], [2.976, 0.704, 9.078], [1.377, 2.013, 3.52], [3.703, 2.759, 0.847], [6.564, 6.187, 10.442], [3.99, 6.419, 1.492], [4.495, 0.277, 3.44], [9.686, 8.253, 6.397], [6.732, 0.92, 0.788], [3.353, 5.25, 4.487], [9.79, 10.604, 3.799], [7.257, 4.143, 7.377], [6.145, 4.075, 3.011], [1.709, 10.682, 5.858], [2.462, 9.953, 1.435], [0.906, 7.82, 3.795], [8.009, 9.872, 9.14], [10.836, 0.954, 0.418], [1.338, 6.149, 6.955], [9.305, 4.807, 4.897], [4.278, 2.536, 6.153]]}}, "run_times": ["melt and quench on the learned potential PET-MAD-S 1.6 (with VASP's single points, to correct its pressure), 6 runs (100 atoms): 7,489 to 11,752 s each on 4 vCPUs (AMD EPYC).", "r²SCAN+rVV10 relaxation in VASP, 6 runs (100 atoms): 315 to 919 s each on 16 vCPUs (AMD EPYC, Intel Xeon).", "r²SCAN response to a field in VASP, 4 runs (100 atoms): 1,059 to 1,714 s each on 16 vCPUs (AMD EPYC, Intel Xeon).", "r²SCAN+rVV10 force constants in VASP, 4 runs (100 atoms): 567 to 817 s each on 16 vCPUs (AMD EPYC).", "r²SCAN+rVV10 elastic constants in VASP, 6 runs (100 atoms): 788 to 1,195 s each on 16 vCPUs (AMD EPYC, Intel Xeon).", "HSE06 levels in VASP, 4 runs (100 atoms): 265 to 372 s each on 16 vCPUs (AMD EPYC, Intel Xeon).", "r²SCAN optical spectrum in VASP, 4 runs (100 atoms): 587 to 927 s each on 16 vCPUs (AMD EPYC, Intel Xeon)."]}